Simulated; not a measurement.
{"formula": "Ca6HfO8", "space_group": "Fm-3m", "property": "band gap", "method": {"name": "HSE06, without phonons or spin–orbit coupling, but for the values that name the coupling", "program": "dft"}, "notes": ["The change that spin–orbit coupling makes to the gap is from HSE06 made self-consistent with it."], "values": {"band_gap_eV": 5.85, "gap_type": "direct", "valence_top_at": "Γ", "conduction_bottom_at": "Γ", "least_direct_gap_eV": 5.85, "band_gap_with_spin_orbit_eV": 5.79, "least_direct_gap_with_spin_orbit_eV": 5.79}, "structure": {"cell": {"a": 9.529}, "sites": [["Ca", "24d", 0, 0.25, 0.25], ["Hf", "4a", 0, 0, 0], ["O", "8c", 0.25, 0.25, 0.25], ["O", "24e", 0.2202, 0, 0]], "relaxed_in": "r²SCAN", "starting_structure": "a calculated one from the Materials Project"}, "ground_state": {"method": "r²SCAN", "program": "dft", "energy_above_hull_meV_per_atom": 12, "band_gap_eV": 4.7, "band_gap_with_spin_orbit_eV": 4.66, "magnetic_order": "none"}, "notes_on_the_results": {"on_the_method": {"known_error": "In our tests on crystals other than halides to which it gave 4 to 6 eV, HSE06 missed 14 measured band gaps by 0.4 eV on average, nearly always too narrow, and 28 edges of absorption by as much, either way."}}, "run_times": {"this_property": ["HSE06 single point, 2 runs (15 atoms): 10 s (3×3×3 k-mesh) and 12 s (16 k-points) on 16 vCPUs.", "HSE06+SOC single point (15 atoms, 16 k-points): 1.7 min on 16 vCPUs (Intel Xeon).", "Together these used 34 vCPU-minutes."]}}